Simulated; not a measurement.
{"formula": "Fe5Al4Si", "space_group": "P4/mmm", "property": "electric field gradients and quadrupole couplings", "method": {"name": "r²SCAN", "program": "dft", "known_error": "In our tests on 74 crystals, none a known magnet or with a U, 83 quadrupole couplings lay typically 10% from the measured ones, but small ones can be far off, and in four salts with nearly degenerate d orbitals Fe's Mössbauer splittings were mostly 1.6 to 3 times too large."}, "notes": ["The gradients are for atoms at rest. Vzz is the tensor's principal value of largest size. A coupling is the size of eQVzz/h, for the isotope's tabulated quadrupole moment Q (Stone, IAEA, INDC(NDS)-0833, 2021). A site's number counts its element's sites in the structure's order.", "The gradients are those of the magnetic state, whose order, uneven filling of the orbitals or slight distortion can give a site a gradient or an asymmetry that the structure's symmetry forbids. Where it makes a site's atoms differ, the largest is given. An NQR line leaves out the hyperfine field of that order, which would split it.", "The remaining notes are on the crystal's structure and ground state.", "r²SCAN can give a metal moments that are too large, or that the real one lacks, and can choose the wrong order."], "caution": "Some of these results are doubtful; see the notes after them.", "structure": {"cell": {"a": 2.726, "c": 16.249}, "sites": [["Fe", "1a", 0, 0, 0], ["Fe", "2g", 0, 0, 0.219], ["Fe", "2g", 0, 0, 0.4179], ["Al", "2h", 0.5, 0.5, 0.1094], ["Al", "2h", 0.5, 0.5, 0.327], ["Si", "1d", 0.5, 0.5, 0.5]], "relaxed_in": "r²SCAN", "starting_structure": "a calculated one from the Alexandria database"}, "values": {"sites": {"Fe1": {"Vzz_1e21_V_per_m2": 0.05, "asymmetry": 0.0}, "Fe2": {"Vzz_1e21_V_per_m2": 2.15, "asymmetry": 0.0}, "Fe3": {"Vzz_1e21_V_per_m2": 1.81, "asymmetry": 0.0}, "Al1": {"Vzz_1e21_V_per_m2": -0.65, "asymmetry": 0.0, "Vzz_axis": "along c", "isotope": "27Al", "quadrupole_coupling_size_MHz": 2.29, "highest_NQR_line_MHz": 0.686}, "Al2": {"Vzz_1e21_V_per_m2": 0.44, "asymmetry": 0.0, "Vzz_axis": "along c", "isotope": "27Al", "quadrupole_coupling_size_MHz": 1.56, "highest_NQR_line_MHz": 0.467}, "Si": {"Vzz_1e21_V_per_m2": -0.94, "asymmetry": 0.0}}}, "ground_state": {"method": "r²SCAN", "program": "dft", "energy_above_hull_meV_per_atom": null, "magnetic_order": "ferrimagnetic", "kind_of_order_is_decided_in_this_method": null}, "notes_on_the_results": {"notes": ["By Löwdin's projections, Al1's p orbital along the axis of Vzz holds 0.94 electrons, and the two across it 0.81 each on average; Al2's p orbital along the axis of Vzz holds 0.84 electrons, and the two across it 0.81 each on average. These counts move charge from anions to cations, so they compare only between sites with like neighbours, and to about 0.03 electron. In our tests an imbalance of under 0.2 electron followed the gradient poorly.", "At Fe1, Fe2, Fe3 and Si, a coarser mesh of k-points may change the gradient by up to a quarter, or by 0.04 × 10²¹ V/m² where it is small.", "The remaining notes are on the crystal's structure and ground state.", "The search for the ground state also went on from the structure and moments of another calculation of this crystal, which had ended lower than its usual starts, and whose times aren't counted here. That calculation began from its own structure, in space group P4/mmm, which may have been a measured one.", "Another kind of magnetic order may lie about as low."]}, "run_times": {"this_property": ["r²SCAN single point with electric field gradients, 2 runs (10 atoms, spin-polarised): 2.9 min (1,734 k-points) and 5.2 min (3,528 k-points) on 4 vCPUs (Intel Xeon).", "r²SCAN single point (10 atoms, 676 k-points, spin-polarised): 81 s on 4 vCPUs (Intel Xeon).", "Together these used 38 vCPU-minutes."]}}